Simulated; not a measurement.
{"stack_from_the_bottom_up": "Cu(111) | 7 atomic planes of N-terminated TiN(111) | Ru(0001)", "subject": "The electrical resistance and the adhesion of a thin crystalline layer between two conductors, as at the floor of a via in a chip's wiring.", "series": ["Cu(111) | 7 atomic planes of N-terminated TiN(111) | another conductor (what changes is that conductor, and with it the match of the lattices)", "Ru(0001) | 7 atomic planes of N-terminated TiN(111) | another conductor (what changes is that conductor, and with it the match of the lattices)", "Films of N-terminated TiN(111) between Cu(111) and Ru(0001) (what changes is the film's thickness)", "Liners between Cu(111) and Ru(0001) (what changes is the liner, which is one sheet, a film of about 1 nm, or a few such films)"], "method": {"structure": "Plane-wave PAW r²SCAN in our DFT code, at 0 K, with a smooth cutoff centred on 510 eV and no spin–orbit coupling. The slab has 188 atoms and 73 Å², with vacuum beyond it and a dipole correction. Its crystals share one plane lattice, at which each bulk was relaxed along the normal. Each lead's outer planes keep that bulk's spacing, and the upper ones move as one block. The rest was relaxed with 12 k-points in the plane and 0.2 eV of Gaussian smearing, without spin.", "search": "The learned potentials PET-MAD-XS and PET-MAD proposed forms, in 360 relaxations and short anneals. Those varied each crystal's translation and twin, and the number of each lead's atoms at its face (by whole formula units), which come from or go to its bulk. 2 of 2 independent searches ended within 0.01 J/m² of PET-MAD's lowest. r²SCAN relaxed 7 forms, and the lowest that kept both leads' crystals whole is given. The faces, their terminations and orientation, and the repeat were chosen, and not searched. The interfaces were kept sharp, so mixing and reaction weren't tried.", "resistance": "Landauer transmission at zero bias between two semi-infinite perfect crystals, from plane-wave PAW DFT in our DFT code, in r²SCAN, PBEsol and LAK (the meta-GGA of Lebeda, Aschebrock and Kümmel), all on one structure. The junction's potential comes from a slab of 325 atoms, with about 15 Å or more of each crystal, k-points that span 38 Å or more, a Gaussian smearing of 0.1 eV and no search for lower electronic states. Each crystal's potential comes from a bulk run of its own. The plane waves fade out smoothly around 510 eV in r²SCAN, 480 eV in PBEsol and 570 eV in LAK. The conductance per area, G, is averaged over the electrons' energies at 300 K, with the atoms at rest, and is summed over 74 inequivalent k-points in r²SCAN, on a fixed mesh of 12×12. With G₁ and G₂ the perfect crystals' ballistic conductances, the specific resistance is 1/G − (1/G₁ + 1/G₂)/2, a formula that takes the arriving electrons' directions to be randomised. 1 fΩ m² is 10⁻¹⁵ Ω m².", "adhesion": "The work of adhesion parts two materials. A bare lead is left with a perfect, pure face, for which any atoms come from or go to its bulk, and a film stays on its other side. Each half keeps the stack's plane lattice, and was shaken and relaxed by r²SCAN, with no search for reconstructions. The energies are single points with 24 k-points and 0.15 eV of smearing, extrapolated to none, each with a search for lower electronic states, which tries other magnetic orders in r²SCAN only. PBEsol and RPBE use r²SCAN's structures, scaled evenly to their own mean volume of the two leads."}, "checks_and_errors": {"resistance": "This method missed its lab check. On sharp joins of 27 pairs of elemental metals, the main method differed from the resistances measured in cold, mostly sputtered multilayers by a factor of 1.8 on average, with 16 too high, and several off by over threefold. A magnet counted by a quarter of the sum of its two spins' resistances. Without the 4 pairs that mix most in those samples the mean factor was 1.6. Where two pairs' measurements differ by over 75%, it ordered them rightly 83% of the time. Through a layer of h-BN it was many orders of magnitude under the one measurement, whose transferred sheet may not have been in clean contact. We found no usable measurement for a conducting liner, a residue or a compound's join. As a second code, SIESTA with TBtrans repeated 88 of our smaller junctions in PBEsol, on the same structures and by the same formula. Of those, 53 had a liner or residue, and 81 were drawn at random. It gave no result on 2 more. It hadn't finished 2 more. Our DFT code's whole resistance differed from SIESTA's by a median 1.9%, and by at most 17%.", "adhesion": "Works of adhesion missed our lab check, on 12 similar pairs, nearly all with Cu. Clean cells at 0 K differed from the measurements, most of which were made hot, by 99% of their size on average (10 too high).", "our_tests_of_these_stacks": "In 12 stacks, longer leads with refined k-points moved the resistance by under 4%, but by 9% through graphene. In eight, denser k-points moved the work by under 1%. Relaxing 4 Å more of each lead moved the work by up to 3%, and the resistance by up to 4% in six joins and by 5, 9 and 21% through three crystalline films. In 11 such stacks drawn at random, a search of twice the effort from another seed found a form over 0.01 J/m² lower once, by 0.08 J/m². The match matters more: Mo(001) | TiN(001) | Mo(001) had about three times the resistance and twice the adhesion with Mo[100] along TiN[110], atom for atom, as with their cube axes aligned, at 8:9 cells.", "limits": "The film has no vacancies or grain boundaries, and its atoms are at rest, so it lacks a real film's own resistivity, and its resistance needn't rise with its thickness. A real liner is often amorphous, off its formula or oxidised. A small repeat has no widely spaced misfit dislocations, and fixes the crystals' orientation and strain."}, "layers_in_r²SCAN": {"lower Cu": {"crystal": "fcc", "surface_cells": 13, "principal_strains_in_the_plane_percent": [0.9, 0.9], "strain_along_the_normal_percent": -0.7}, "TiN": {"crystal": "rock salt", "surface_cells": 9, "principal_strains_in_the_plane_percent": [2.5, 2.5], "height_from_its_lowest_atom_to_its_highest_A": 7.18, "mean_and_largest_distance_of_an_atom_from_its_crystal's_site_A": [0.07, 0.31], "least_angle_between_its_closest_rows_of_metal_atoms_and_those_of_the_crystal_below_deg": 14}, "upper Ru": {"crystal": "hcp", "surface_cells": 12, "principal_strains_in_the_plane_percent": [-1.8, -1.8], "strain_along_the_normal_percent": 1.0, "least_angle_between_its_closest_rows_of_metal_atoms_and_those_of_the_crystal_below_deg": 30}, "atoms_added_to_the_lower_and_the_upper_lead's_perfect_face": [0, 0]}, "resistance": {"by_method": {"r²SCAN": {"specific_resistance_fOhm_m2": 3.05, "conductance_per_fOhm_m2": 0.2641, "perfect_crystal's_ballistic_conductance_per_fOhm_m2": {"lower Cu": 1.11, "upper Ru": 1.73}, "percent_of_channels_reflected": {"lower Cu": 76.3, "upper Ru": 84.8}, "percent_that_must_reflect_for_want_of_a_channel_at_the_same_wavevector_of_this_cell": {"lower Cu": 0.0, "upper Ru": 36.0}, "change_in_the_resistance_on_every_other_k_point_percent": -2.7}, "PBEsol": {"specific_resistance_fOhm_m2": 2.75, "conductance_per_fOhm_m2": 0.2867, "perfect_crystal's_ballistic_conductance_per_fOhm_m2": {"lower Cu": 1.11, "upper Ru": 1.72}, "percent_of_channels_reflected": {"lower Cu": 74.2, "upper Ru": 83.3}, "percent_that_must_reflect_for_want_of_a_channel_at_the_same_wavevector_of_this_cell": {"lower Cu": 0.0, "upper Ru": 35.0}, "change_in_the_resistance_on_every_other_k_point_percent": -2.5}, "LAK": {"specific_resistance_fOhm_m2": 3.23, "conductance_per_fOhm_m2": 0.2518, "perfect_crystal's_ballistic_conductance_per_fOhm_m2": {"lower Cu": 1.11, "upper Ru": 1.74}, "percent_of_channels_reflected": {"lower Cu": 77.4, "upper Ru": 85.5}, "percent_that_must_reflect_for_want_of_a_channel_at_the_same_wavevector_of_this_cell": {"lower Cu": 0.0, "upper Ru": 36.0}, "change_in_the_resistance_on_every_other_k_point_percent": -2.6}}, "range_across_methods_as_percent_of_their_mean": 16.2, "what_it_adds_to_a_via_of_10_by_10_nm_in_r²SCAN_ohm": 30.5}, "adhesion": {"lower Cu | TiN": {"work_of_adhesion_J_m2": {"r²SCAN": 1.84, "PBEsol": 2.18, "RPBE": 0.96}, "work_functions_of_the_parted_faces_in_r²SCAN_eV": {"lower half": 4.81, "upper half": 6.46}}, "TiN | upper Ru": {"work_of_adhesion_J_m2": {"r²SCAN": 2.64, "PBEsol": 3.34, "RPBE": 1.91}, "work_functions_of_the_parted_faces_in_r²SCAN_eV": {"lower half": 6.38, "upper half": 5.03}}}, "with_copper_for_comparison": {"Cu(111) | 7 atomic planes of N-terminated TiN(111) | Cu(111)": {"specific_resistance_fOhm_m2": {"r²SCAN": 2.62, "PBEsol": 2.2, "LAK": 2.89}, "work_of_adhesion_J_m2": {"r²SCAN": 1.85, "PBEsol": 2.19, "RPBE": 0.94}}}, "bonds_and_charges_in_r²SCAN": {"lower Cu | TiN": {"spacing_of_the_two_first_layers_A": 1.75, "their_ranges_of_heights_A": [0.21, 0.12], "pairs_of_the_two_materials": {"Cu-N": {"shortest_A": 1.91, "within_2.44_A": {"per_nm2": 21.8, "mean_A": 2.11}}, "Cu-Ti": {"shortest_A": 2.78, "within_3.32_A": {"per_nm2": 25.9, "mean_A": 3.02}}}, "atoms_at_the_interface": {"lower Cu": {"Cu": {"atoms": 13, "mean_bader_charge_e": 0.23}}, "TiN": {"N": {"atoms": 9, "mean_bader_charge_e": -1.51}}}}, "TiN | upper Ru": {"spacing_of_the_two_first_layers_A": 1.67, "their_ranges_of_heights_A": [0.37, 0.11], "pairs_of_the_two_materials": {"N-Ru": {"shortest_A": 1.96, "within_2.59_A": {"per_nm2": 28.6, "mean_A": 2.14}}, "Ti-Ru": {"shortest_A": 2.84, "within_3.48_A": {"per_nm2": 24.6, "mean_A": 3.09}}}, "atoms_at_the_interface": {"TiN": {"N": {"atoms": 9, "mean_bader_charge_e": -1.46}}, "upper Ru": {"Ru": {"atoms": 12, "mean_bader_charge_e": 0.3}}}}, "the leads' deeper relaxed planes": {"lower Cu": {"Cu": {"atoms": 26, "mean_bader_charge_e": 0.01}}, "upper Ru": {"Ru": {"atoms": 24, "mean_bader_charge_e": 0.01}}}, "net_bader_charge_e_per_nm2": {"lower Cu": 4.3, "TiN": -9.4, "upper Ru": 5.1}}, "structure": {"about": "The relaxed slab. Its first 26 atoms and its next 24 are perfect crystal, which the lower and the upper lead continue.", "cell_A": [[9.2004, 0.0, 0.0], [-4.6002, 7.9678, 0.0], [0.0, 0.0, 41.0]], "atoms_A": [["Cu", 4.954, 4.086, 8.551], ["Cu", 4.246, 6.538, 8.551], ["Cu", 8.139, 1.022, 8.551], ["Cu", -1.769, 3.473, 8.551], ["Cu", -2.477, 5.925, 8.551], ["Cu", 1.415, 0.409, 8.551], ["Cu", 0.708, 2.86, 8.551], ["Cu", 0.0, 5.312, 8.551], ["Cu", -0.708, 7.763, 8.551], ["Cu", 3.185, 2.247, 8.551], ["Cu", 2.477, 4.699, 8.551], ["Cu", 1.769, 7.151, 8.551], ["Cu", 5.662, 1.634, 8.551], ["Cu", 3.892, 5.108, 6.5], ["Cu", 3.185, 7.559, 6.5], ["Cu", 7.077, 2.043, 6.5], ["Cu", 6.369, 4.495, 6.5], ["Cu", -3.539, 6.946, 6.5], ["Cu", 0.354, 1.43, 6.5], ["Cu", -0.354, 3.882, 6.5], ["Cu", -1.062, 6.333, 6.5], ["Cu", 2.831, 0.817, 6.5], ["Cu", 2.123, 3.269, 6.5], ["Cu", 1.415, 5.72, 6.5], ["Cu", 5.308, 0.204, 6.5], ["Cu", 4.6, 2.656, 6.5], ["Ru", 4.545, 0.573, 31.499], ["Ru", 2.245, 7.213, 31.499], ["Ru", 4.545, 5.885, 31.499], ["Ru", -2.355, 4.557, 31.499], ["Ru", -0.055, 3.229, 31.499], ["Ru", 2.245, 1.901, 31.499], ["Ru", -2.355, 7.213, 31.499], ["Ru", -0.055, 5.885, 31.499], ["Ru", 2.245, 4.557, 31.499], ["Ru", 4.545, 3.229, 31.499], ["Ru", 6.845, 1.901, 31.499], ["Ru", -0.055, 0.573, 31.499], ["Ru", 6.078, 0.573, 33.651], ["Ru", 3.778, 7.213, 33.651], ["Ru", -3.122, 5.885, 33.651], ["Ru", -0.822, 4.557, 33.651], ["Ru", 1.478, 3.229, 33.651], ["Ru", 3.778, 1.901, 33.651], ["Ru", -0.822, 7.213, 33.651], ["Ru", 1.478, 5.885, 33.651], ["Ru", 3.778, 4.557, 33.651], ["Ru", 6.078, 3.229, 33.651], ["Ru", -0.822, 1.901, 33.651], ["Ru", 1.478, 0.573, 33.651], ["Cu", 8.106, 1.137, 14.654], ["Cu", -1.837, 3.529, 14.699], ["Cu", -2.469, 5.867, 14.683], ["Cu", 1.396, 0.346, 14.728], ["Cu", 0.694, 2.872, 14.835], ["Cu", 0.1, 5.283, 14.664], ["Cu", -0.698, 7.665, 14.632], ["Cu", 3.1, 2.157, 14.665], ["Cu", 2.542, 4.712, 14.725], ["Cu", 1.843, 7.195, 14.628], ["Cu", 5.577, 1.654, 14.627], ["Cu", 4.88, 4.091, 14.673], ["Cu", 4.29, 6.59, 14.671], ["Cu", 7.046, 2.057, 12.637], ["Cu", 6.334, 4.478, 12.639], ["Cu", -3.513, 6.939, 12.644], ["Cu", 0.378, 1.443, 12.68], ["Cu", -0.363, 3.852, 12.674], ["Cu", -1.052, 6.284, 12.637], ["Cu", 2.828, 0.786, 12.642], ["Cu", 2.098, 3.284, 12.679], ["Cu", 1.434, 5.73, 12.641], ["Cu", 5.304, 0.198, 12.63], ["Cu", 4.548, 2.66, 12.636], ["Cu", 3.879, 5.14, 12.643], ["Cu", 3.21, 7.597, 12.634], ["Cu", 6.0, 3.058, 10.585], ["Cu", 5.303, 5.515, 10.591], ["Cu", 0.012, 0.004, 10.596], ["Cu", -0.709, 2.442, 10.601], ["Cu", -1.421, 4.884, 10.595], ["Cu", -2.117, 7.344, 10.587], ["Cu", 1.771, 1.839, 10.602], ["Cu", 1.054, 4.287, 10.602], ["Cu", 0.352, 6.735, 10.586], ["Cu", 4.24, 1.222, 10.586], ["Cu", 3.523, 3.685, 10.596], ["Cu", 2.829, 6.139, 10.586], ["Cu", 6.72, 0.613, 10.585], ["N", -0.821, 1.912, 16.432], ["N", 5.316, 1.909, 16.499], ["N", 2.23, 1.89, 16.411], ["N", 0.723, 4.549, 16.399], ["N", -2.354, 4.58, 16.381], ["N", 3.79, 4.548, 16.387], ["N", 2.25, 7.207, 16.495], ["N", -0.831, 7.212, 16.491], ["N", -3.901, 7.21, 16.377], ["Ti", 0.714, 0.999, 17.387], ["Ti", 6.843, 1.014, 17.356], ["Ti", 3.784, 1.013, 17.357], ["Ti", 2.254, 3.677, 17.369], ["Ti", -0.839, 3.675, 17.375], ["Ti", 5.306, 3.676, 17.41], ["Ti", 3.786, 6.333, 17.41], ["Ti", 0.711, 6.332, 17.358], ["Ti", -2.356, 6.32, 17.423], ["N", 0.718, 2.791, 18.691], ["N", 6.85, 2.801, 18.695], ["N", 3.768, 2.785, 18.694], ["N", 2.242, 5.432, 18.692], ["N", -0.821, 5.429, 18.693], ["N", 5.315, 5.445, 18.688], ["N", 8.384, 0.128, 18.697], ["N", 5.317, 0.131, 18.71], ["N", 2.23, 0.138, 18.695], ["Ti", 2.248, 1.904, 19.886], ["Ti", -0.821, 1.898, 19.887], ["Ti", 5.317, 1.905, 19.892], ["Ti", 3.785, 4.56, 19.896], ["Ti", 0.705, 4.558, 19.887], ["Ti", -2.359, 4.562, 19.901], ["Ti", -3.89, 7.206, 19.905], ["Ti", 2.245, 7.207, 19.89], ["Ti", -0.83, 7.214, 19.891], ["N", 2.237, 3.666, 21.083], ["N", -0.82, 3.677, 21.084], ["N", 5.314, 3.665, 21.088], ["N", 3.774, 6.333, 21.089], ["N", 0.717, 6.325, 21.083], ["N", -2.356, 6.326, 21.09], ["N", 0.717, 1.016, 21.084], ["N", 6.841, 1.012, 21.083], ["N", 3.779, 1.022, 21.083], ["Ti", 3.782, 2.784, 22.339], ["Ti", 0.712, 2.788, 22.348], ["Ti", 6.843, 2.79, 22.333], ["Ti", 5.312, 5.446, 22.327], ["Ti", 2.246, 5.437, 22.335], ["Ti", -0.82, 5.445, 22.337], ["Ti", 2.239, 0.125, 22.334], ["Ti", 8.38, 0.127, 22.333], ["Ti", 5.311, 0.135, 22.329], ["N", 3.778, 4.555, 23.193], ["N", 0.712, 4.557, 23.456], ["N", -2.354, 4.556, 23.554], ["N", -3.889, 7.213, 23.462], ["N", 2.244, 7.212, 23.553], ["N", -0.818, 7.217, 23.191], ["N", 2.246, 1.901, 23.547], ["N", -0.823, 1.9, 23.188], ["N", 5.313, 1.899, 23.458], ["Ru", 6.071, 0.584, 25.042], ["Ru", 3.797, 7.216, 25.039], ["Ru", -3.129, 5.897, 25.042], ["Ru", -0.804, 4.56, 25.041], ["Ru", 1.473, 3.24, 25.046], ["Ru", 3.796, 1.904, 25.043], ["Ru", -0.819, 7.213, 25.15], ["Ru", 1.476, 5.873, 25.044], ["Ru", 3.779, 4.555, 25.15], ["Ru", 6.076, 3.216, 25.043], ["Ru", -0.819, 1.901, 25.148], ["Ru", 1.477, 0.559, 25.043], ["Ru", 4.563, 0.586, 27.187], ["Ru", 2.247, 7.212, 27.192], ["Ru", 4.563, 5.898, 27.186], ["Ru", -2.353, 4.556, 27.193], ["Ru", -0.037, 3.242, 27.186], ["Ru", 2.247, 1.901, 27.192], ["Ru", -2.373, 7.22, 27.187], ["Ru", -0.051, 5.864, 27.186], ["Ru", 2.228, 4.565, 27.189], ["Ru", 4.55, 3.208, 27.186], ["Ru", 6.828, 1.908, 27.186], ["Ru", -0.051, 0.552, 27.185], ["Ru", 6.084, 0.573, 29.346], ["Ru", 3.782, 7.211, 29.347], ["Ru", -3.117, 5.884, 29.347], ["Ru", -0.818, 4.555, 29.347], ["Ru", 1.484, 3.228, 29.347], ["Ru", 3.782, 1.899, 29.347], ["Ru", -0.817, 7.213, 29.373], ["Ru", 1.48, 5.887, 29.348], ["Ru", 3.783, 4.557, 29.373], ["Ru", 6.08, 3.231, 29.347], ["Ru", -0.817, 1.901, 29.373], ["Ru", 1.48, 0.575, 29.347]]}, "run_times": ["r²SCAN relaxation of a bulk crystal, in our DFT code, 3 runs (1 to 2 atoms): 4 to 8 s each on 8 vCPUs (AMD EPYC).", "r²SCAN relaxation of the bulk crystals on their common plane lattice, in our DFT code (1 atoms): 34 s on 16 vCPUs (AMD EPYC).", "search for the stack's forms with the learned potentials PET-MAD-XS and PET-MAD, 2 runs (188 atoms): 735 to 859 s each on 16 vCPUs (AMD EPYC, Intel Xeon).", "r²SCAN relaxation of the stack, in our DFT code, 7 runs (186 to 188 atoms): 32 to 49 s each on one H200.", "r²SCAN single point of a strained bulk crystal, in our DFT code, 2 runs (1 to 2 atoms): 18 to 21 s each on 16 vCPUs (AMD EPYC).", "r²SCAN single point, in our DFT code, 5 runs (60 to 188 atoms): 34 to 126 s each on one H200.", "r²SCAN relaxation of one of the parted halves, in our DFT code, 3 runs (65 to 128 atoms): 11 to 32 s each on one H200.", "PBEsol relaxation of a bulk crystal, in our DFT code, 2 runs (1 to 2 atoms): 6 to 10 s each on 8 vCPUs (AMD EPYC).", "PBEsol single point, in our DFT code, 5 runs (60 to 188 atoms): 18 to 60 s each on one H200.", "RPBE relaxation of a bulk crystal, in our DFT code, 2 runs (1 to 2 atoms): 6 to 10 s each on 8 vCPUs (AMD EPYC).", "RPBE single point, in our DFT code, 5 runs (60 to 188 atoms): 19 to 72 s each on one H200.", "r²SCAN relaxation of one of the parted halves, in our DFT code (60 atoms): 11 s on one H100.", "r²SCAN transmission in our DFT code (325 atoms): 196 s on one H200.", "PBEsol transmission in our DFT code (325 atoms): 194 s on one H200.", "LAK transmission in our DFT code (325 atoms): 216 s on one H200."]}